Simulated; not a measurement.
{"formula": "Cu2GaTe2Se", "space_group": "Cc", "property": "relaxed structure and formation energy", "method": {"name": "r²SCAN+rVV10", "program": "dft"}, "notes": ["A learned potential took the relaxation's first steps, and DFT finished it. No distortion of lower symmetry was looked for, except any that an order of spins or orbitals brings, so the crystal may be unstable against one.", "The values with spin–orbit coupling rest on a further run, with no atom moved. All the others leave it out.", "The hull is built from a list of measured and predicted phases of these elements, in the same method. Most of those were relaxed by a learned potential and then loosely by DFT, which in a few left the potential's cell as it was.", "In our tests the cohesive energies of 22 transition metals missed by 0.4 eV per atom on average, and a compound carries its elements' errors in proportion.", "The states at the Fermi level are averaged over about 0.1 eV.", "A label such as Cu1 counts that element's sites, in the structure's order.", "The formation energy is relative to fcc Cu, α-Ga, trigonal Te and trigonal Se.", "Our list of phases has no other structure of this formula, so none was compared."], "structure": {"cell": {"a": 7.142, "b": 12.359, "c": 7.008, "beta": 109.81}, "sites": [["Cu", "4a", 0, 0.0836, 0], ["Cu", "4a", 0.02, 0.261, 0.499], ["Ga", "4a", 0.0145, 0.4209, 0.0066], ["Te", "4a", 0.1268, 0.085, 0.3821], ["Te", "4a", 0.1428, 0.2462, 0.8811], ["Se", "4a", 0.1427, 0.4184, 0.3823]], "relaxed_in": "r²SCAN+rVV10", "before_relaxation": {"source": "a calculated one from the Open Quantum Materials Database", "space_group": "Cc", "cell": {"a": 7.253, "b": 12.515, "c": 7.102, "beta": 109.71}, "sites": [["Cu", "4a", 0, 0.0846, 0], ["Cu", "4a", 0.0188, 0.2602, 0.4977], ["Ga", "4a", 0.0149, 0.4218, 0.0067], ["Te", "4a", 0.127, 0.0842, 0.3818], ["Te", "4a", 0.1435, 0.2464, 0.8799], ["Se", "4a", 0.1446, 0.4169, 0.3828]]}}, "values": {"formation_energy_eV_per_atom": -0.303, "energy_above_hull_meV_per_atom": 15, "cohesive_energy_eV_per_atom": 3.47, "band_gap_eV": 0.0, "states_at_fermi_level_per_eV_per_atom": 0.42, "unenhanced_sommerfeld_coefficient_mJ_per_K2_per_mol_of_atoms": 0.99, "density_g_per_cm3": 6.06, "volume_Å3_per_atom": 24.25, "magnetic_order": "none", "formation_energy_with_spin_orbit_eV_per_atom": -0.299, "band_gap_with_spin_orbit_eV": 0.0, "states_at_fermi_level_with_spin_orbit_per_eV_per_atom": 0.39, "dimensions_of_bonding": 3, "is_polar": true, "nearest_neighbours_Å": {"Cu–Se": 2.39, "Ga–Se": 2.47, "Cu–Te": 2.52}, "neighbours": {"Cu1": "1 Se at 2.40 Å and 3 Te at 2.52 Å [CuSeTe₃ tetrahedron]", "Cu2": "1 Se at 2.39 Å and 3 Te (2 at 2.53 and 1 at 2.54 Å) [CuSeTe₃ tetrahedron, angles 104 to 114°]", "Ga": "2 Se at 2.47 and 2.48 Å and 2 Te at 2.61 Å [GaSe₂Te₂ tetrahedron]", "Te1": "3 Cu (2 at 2.52 and 1 at 2.53 Å) and 1 Ga at 2.61 Å", "Te2": "3 Cu (1 at 2.52, 1 at 2.53 and 1 at 2.54 Å) and 1 Ga at 2.61 Å", "Se": "2 Cu at 2.39 and 2.40 Å and 2 Ga at 2.47 and 2.48 Å"}, "shortest_distances_of_other_pairs_Å": {"Cu–Cu": 3.93, "Cu–Ga": 3.93}, "lowest_mixture_of_other_formulas": [{"formula": "Cu2GaTe3", "space_group": "Cc", "share_of_atoms": 0.5, "formation_energy_eV_per_atom": -0.239, "structure_is_from": "Alexandria"}, {"formula": "CuGaSe2", "space_group": "I-42d", "share_of_atoms": 0.333, "formation_energy_eV_per_atom": -0.561, "structure_is_from": "the Materials Project"}, {"formula": "CuTe", "space_group": "Pmmn", "share_of_atoms": 0.167, "formation_energy_eV_per_atom": -0.069, "structure_is_from": "the Materials Project"}], "energy_above_that_mixture_meV_per_atom": 15}, "notes_on_the_results": {"notes": ["Through its 3 Te and 1 Se, each Cu shares corners with 7 Cu (Cu–Se/Te–Cu 107 to 115°) and 5 Ga. Through its 2 Te and 2 Se, Ga shares corners with 10 Cu and 2 Ga (Ga–Se–Ga 109°).", "No lower state came from starting with parallel or opposed spins."], "on_the_method": {"known_error": "On compounds with a large volume per atom in our tests, it missed measured formation enthalpies by 0.06 eV per atom and volumes by 1.7% on average. Its competing phases and elements may have used any of our builds. Put on one zero, their energies agreed within 0.13 meV per atom in nine of ten, but about one magnetic run in fifty ended in another state."}}, "run_times": {"relaxation_and_ground_state": ["The learned potential PET-MAD, first guess at the structure, which DFT may not use (12 atoms): 20 s on 4 vCPUs (AMD EPYC).", "r²SCAN+rVV10 single point (12 atoms, 36 k-points, spin-polarised): 30 s on 4 vCPUs (AMD EPYC).", "r²SCAN+rVV10 single point, 11 runs: from 10 s (12 atoms, 5×5×5 k-mesh, light settings) to 33 s (12 atoms, 5×5×5 k-mesh, spin-polarised, light settings) on 16 vCPUs (AMD EPYC), summing to 3.8 min.", "r²SCAN+rVV10 relaxation (12 atoms, 135 k-points, 5 steps): 25 s on 16 vCPUs (AMD EPYC).", "r²SCAN+rVV10 single point with band energies (12 atoms, 180 k-points, bands at 260 k-points): 65 s on 16 vCPUs (AMD EPYC).", "r²SCAN+rVV10 single point with density of states (12 atoms, 4×4×4 k-mesh, 8×8×8 k-mesh for the density of states): 24 s on 16 vCPUs (AMD EPYC).", "r²SCAN+rVV10+SOC single point with density of states (12 atoms, 4×4×4 k-mesh, 8×8×8 k-mesh for the density of states): 74 s on 16 vCPUs (AMD EPYC).", "Together these used 1.9 vCPU-hours."]}}